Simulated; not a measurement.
{"formula": "SbF3", "space_group": "Ama2", "property": "relaxed structure and ground state", "method": {"name": "r²SCANh", "program": "dft", "in_general": "The crystal is relaxed with density functional theory in a plane-wave PAW code, using r²SCANh, a hybrid of r²SCAN with a tenth of exact exchange, with spin. DFT starts from a learned potential's guess (PET-MAD or PET-OMat) where that lies near the starting structure, and from the starting structure too where the guess goes far. A few collinear magnetic orders are tried wherever a moment survives, and the relaxation keeps the starting symmetry unless such an order lowers it. All this is at 0 K, for perfectly ordered crystals, without zero-point energy, spin–orbit coupling, a Hubbard U or long-range dispersion forces. Here r²SCAN relaxes each crystal first and searches its magnetic orders. r²SCANh then relaxes it again on a coarser k-mesh, and its energy is corrected to the usual mesh by the change that r²SCAN shows between the two. That leaves an error of about 2 meV per atom in an insulator, and up to 20 in a metal. Where both functionals give a crystal no moments and a gap of over 0.15 eV, and r²SCAN shows that the coarser mesh displaces its structure, that is corrected in the same way."}, "structure": {"cell": {"a": 7.203, "b": 7.435, "c": 4.899}, "sites": [["Sb", "4b", 0.25, 0.208, 0], ["F", "4b", 0.25, 0.4531, 0.1401], ["F", "8c", 0.0697, 0.2899, 0.7297]], "relaxed_in": "r²SCANh", "starting_structure": "a measured one from the Crystallography Open Database", "before_relaxation": {"space_group": "Ama2", "cell": {"a": 7.26, "b": 7.46, "c": 4.95}, "sites": [["Sb", "4b", 0.25, 0.2138, 0], ["F", "4b", 0.25, 0.4474, 0.153], ["F", "8c", 0.0685, 0.294, 0.7398]]}}, "values": {"volume_Å3_per_atom": 16.4, "density_g_per_cm3": 4.53, "formation_energy_eV_per_atom": -2.496, "band_gap_eV": 5.77, "least_direct_gap_eV": 6.28, "magnetic_order": "none"}, "measured": ["Measured at an unlisted temperature: a = 7.260 Å, b = 7.460 Å and c = 4.950 Å (Journal of the Chemical Society A: Inorganic, Physical, Theoretical, page 2751, 1970; COD 1527327). The relaxed volume is 2.1% smaller. In the measured cell, the relaxed fractional coordinates put every atom within 0.06 Å of its measured place."], "notes_on_the_results": {"notes": ["Relaxed SbF₃: space group Ama2, 8 atoms in the primitive cell, 16.40 Å³ per atom, 4.53 g/cm³", "Neighbours: Sb has 6 F (3 at 1.95, 2 at 2.56 and 1 at 2.59 Å) [SbF₃ trigonal pyramid]. F1 has 2 Sb at 1.95 and 2.59 Å (158° apart). F2 has 2 Sb at 1.95 and 2.56 Å (154° apart).", "The strongest bonds, judged by their lengths, form separate SbF₃ groups, and the shortest contact between those is Sb–F at 2.56 Å.", "Formation energy: −2.496 eV per atom, from rhombohedral Sb (space group R-3m) and F₂ molecules.", "Magnetism: no moments.", "r²SCAN had relaxed the crystal to 16.41 Å³ per atom.", "Band gap (r²SCANh): 5.77 eV, indirect, from the zone-boundary point k = (0, 1, 0) to Γ. The least direct gap is 6.28 eV, at Γ. On this structure r²SCAN's gap is 5.06 eV, and its least direct gap is 5.54 eV. Here k is in the reciprocal axes of the conventional cell."]}, "run_times": {"this_calculation": ["r²SCAN single point, 3 runs (8 atoms): from 7 s (32 k-points) to 14 s (288 k-points) on 4 vCPUs (AMD EPYC), summing to 33 s.", "r²SCAN relaxation (8 atoms, 96 k-points, 9 steps): 18 s on 4 vCPUs (AMD EPYC).", "r²SCAN relaxation (8 atoms, 288 k-points, 2 steps): 8 s on 16 vCPUs (Intel Xeon).", "r²SCANh relaxation (8 atoms, 32 k-points, 5 steps): 10 s on 16 vCPUs (AMD EPYC).", "r²SCAN single point with band energies, 2 runs (8 atoms, 96 k-points): 5 s (bands at 8 k-points) and 9 s (bands at 78 k-points) on 4 vCPUs (AMD EPYC).", "r²SCANh single point with band energies (8 atoms, 63 k-points, bands at 3 k-points): 11 s on 16 vCPUs (AMD EPYC).", "Together these used 12 vCPU-minutes."]}}